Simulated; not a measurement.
{"film": "amorphous Ga–Zn oxide (Ga:Zn = 2:1)", "defect": "an oxygen vacancy", "series": "Oxygen vacancies in amorphous Ga–Zn oxide (Ga:Zn = 2:1), from site to site", "method": "Plane-wave PAW DFT in our DFT code, at the one k-point (¼, ¼, ¼) and at the film's own fixed lattice. r²SCAN found the structures, with the middle of a smooth cutoff at 330 eV in the searches and then at 540 eV. HSE06, DD-PBE0 and HISS are single points at those structures, at 510 eV. DD-PBE0 has 1/ε∞ = 0.313 of exact exchange, by the film's calculated ε∞, and HISS is a double range-separated hybrid. An even number of electrons was relaxed without spin, and then tested for a lower magnetic state in r²SCAN, but in the hybrids only at saddles with a narrow gap. \"HSE06, relaxed\" is no single point, but has each structure converged again in HSE06. At each charge DFT relaxed starting structures about the site, and for a full shell that stayed there a learned potential proposed more. The lowest form at the site was taken, which needn't be the lowest in the cell. Where hops were searched, it then settled, step by step, into any lower minimum that it reaches with its electrons kept, either over less than 0.2 eV or, if that minimum is no hop away, by a way no higher than its lowest hop. Values are for the settled form unless they say otherwise. A vacancy lies at that O site of the perfect film which is left over when all O are matched to those by the least movement, so it can move while trapped electrons stay on some of the same metals. An ionised one often settles at another site, and its main level then includes that move. Annealing, which wasn't done, would let an ionised one find lower sites and the glass close up further about it, and so raise its levels. A formation energy has the Fermi level at the conduction edge, counts O from ½O₂ and H from ½H₂ at rest, and has Kumagai and Oba's correction for a charge's images. A level (q/q′) is the Fermi level at which those charges tie. Levels are counted from the same method's conduction edge in the perfect cell, with its atoms at rest, so a negative one is in the gap and a positive one in the band. That edge is at Γ, from a 2×2×2 mesh. Electrons that spread over more than a quarter of the atoms are the band's, and give no value. Atoms' shares and charges, lengths and harmonic wavenumbers are r²SCAN's. A free energy adds the ideal gas and three modes for each atom that comes or goes, and no other change in the film's vibrations or edges. To see whether the glass itself had relaxed, each full shell's form was undone, with any missing O put back in the best of up to 25 holes. A form one hop away wasn't, and may include such a gain. It's the end of one of the lowest few hops, and others may end lower. In, Ga and Zn count as bonded to O within 2.65, 2.35 and 2.5 Å, and to H within 2.45, 2.2 and 2.25. A bond to O is broken or made if it passes that by 0.15 Å on both sides. Coordinates are in Å from the O, the vacant site, the H or the middle of two H.", "film's_making": "The film is modelled by 8 cubic, periodic and stoichiometric cells of 168 atoms, with no surface and no hydrogen of their own. A learned potential cooled each from a melt, at 10 K/ps from 1,900 to 700 K, at no pressure. r²SCAN relaxed the cells to zero pressure, though a cube keeps a shear stress of about 1 GPa, and aged them: it put a vacancy (neutral, and +2) or a proton at each O, or a hydride beside each metal atom, relaxed, undid that and relaxed again, and kept any form that was over 0.04 eV lower with no O–O or metal–metal bond. A wider search can still find lower ones. A sputtered or ALD film isn't made so, and its structure may differ.", "known_errors": "At 34 sites r²SCAN's search was repeated with twice the effort and another seed. Of their 60 forms, 49 kept their energy within 0.05 eV. Seven came out lower, by up to 0.4 eV (about 30% of r²SCAN's gap), and four higher, by up to 0.75. Forms in five compositions were relaxed again in cells eight times as large, in r²SCAN at the lower cutoff and with no new search. Some bare vacancies then gave their electrons to the band, and fell by 0.4 to 1.5 eV (30% of r²SCAN's gap or more), so the small cell can hold forms that a film wouldn't. They were all three neutral ones whose filled level lay within 0.3 eV of the conduction edge, three of 13 from there to 0.7, and seven of nine at +1 within 0.6, but none of 13 deeper forms. With electrons kept at the defect, 39 levels moved by 0.05 eV (root mean square; 4% of that gap), and 81 formation energies by 0.06, but 20 others, in which more than five atoms move over 0.5 Å, by 0.18 (15%). At the same structures, 16 r²SCAN levels differed in VASP by 0.04 eV, and 40 formation energies by 0.07 (root mean squares; 3 and 5% of the gap). From each method's conduction edge, 29 levels lay on average 0.57 eV higher in r²SCAN than in the RPA with G₀W₀'s edge, and 0.40 higher in HSE06 (19 and 14% of G₀W₀'s gap). DD-PBE0's and HISS's differed from the RPA's by 2 and 5% of it (root mean squares), though their gaps are 17% wider. Where the ionised vacancy barely stays at its site, how far it settles depends on the search. ", "lab_check": "We found no measured thermodynamic level or formation energy of this defect in an amorphous film, so those and their trends with composition are unchecked. In crystalline ZnO, each method makes the vacancy deep, with no stable +1 charge, as is observed. Its filled level's depth there was 32% (1.0 eV) less than its absorption peak's energy in HSE06, which misses our bar of 0.8 eV, and 9 to 11% less in DD-PBE0 and HISS. With no bar set, 53 neutral vacancies' filled levels in amorphous InGaZnO₄ were compared with the mean optical depths of states in two sorts of transistor, which were put down to vacancies only by comparison with DFT. On average HSE06's were 17 and 31% too shallow, DD-PBE0's 36 and 13% too deep, and HISS's within 15%. HSE06's gap of amorphous InGaZnO₄ is 21% under measured ones, and DD-PBE0's and HISS's are 8 to 9% over.", "cell": {"atoms": "Ga48 Zn24 O96", "side_Å": 12.79, "film's_density_g/cm³": 5.08}, "site": "cell 5, site 133 (Ga3), an O that was chosen at random, apart from its cell's others", "that_O_in_the_perfect_film": {"its_metals_(and_how_many_O_each_has)": "Ga at 1.85 Å (4 O), Ga at 1.89 Å (4 O), Ga at 1.89 Å (4 O)", "Bader_charge_e": -1.33, "electron's_potential_energy_over_the_mean_at_O_eV": -0.62, "atoms_within_3.5_Å_xyz": "O 0.00 0.00 0.00; Ga -0.37 0.09 -1.81; Ga 1.45 -0.57 1.07; Ga -1.33 0.23 1.33; O -0.89 1.97 1.71; O 0.93 -2.33 1.40; O -2.04 -0.72 -2.14; O -2.96 -0.19 0.70; O -0.92 -0.88 2.78; O 2.83 -1.16 0.02; O 1.56 0.32 2.70; O 0.84 -0.54 -3.00; O -0.74 1.71 -2.62; O 2.33 2.12 0.85; Zn 0.50 3.18 1.00; Zn -3.23 0.46 -1.16"}, "cell's_gap_eV": {"r²SCAN": 2.04, "HSE06": 3.27, "DD-PBE0": 4.62, "HISS": 4.23, "HSE06, relaxed": 3.29}, "calculated_static_permittivity_in_the_correction": 10.4, "charges": [{"charge": "+2", "starting_structures": "28, of which 4 went to another place or bonding", "film's_change": {"furthest_move": "Zn by 2.46 Å", "move_over_0.5_Å": "2 Zn, 3 Ga and 11 O", "bonds_broken": "3 Ga–O and 6 Zn–O", "bonds_made": "4 Ga–O and 5 Zn–O"}, "atoms_within_3.5_Å_xyz": "Ga -1.64 0.42 1.87; O -0.74 1.99 1.61; O -2.77 -0.50 0.81; O -2.08 -0.76 -1.93; O 2.70 -1.19 0.08; O -0.68 -0.79 2.86; Ga 2.41 -1.13 1.89; Zn -3.16 0.41 -0.85; O 1.17 -2.52 1.82; Zn 0.61 3.20 0.88; O 1.86 0.32 2.86; O -0.81 1.87 -2.84", "formation_energy_eV": {"r²SCAN": 5.28, "HSE06": 5.8, "DD-PBE0": 7.07, "HISS": 7.09, "HSE06, relaxed": 5.83}, "of_which_the_images'_correction_in_r²SCAN_eV": 0.5, "a_lower_form_one_hop_away": {"hop": "the vacancy moves", "barrier_in_r²SCAN_eV": 0.39, "formation_energy_eV": {"r²SCAN": 4.78, "HSE06": 5.14, "DD-PBE0": 6.4, "HISS": 6.41, "HSE06, relaxed": 5.17}}}, {"charge": "+1", "starting_structures": "7, of which 1 gave electrons to the conduction band", "trapped_electrons": {"of_the_highest_filled_level": "Ga with 3 O has 41% (and gains 0.57 e), Ga with 4 O has 6% (and gains 0.09 e)", "closest_of_those_metals": "Ga–Ga at 3.04 Å, against 2.90 in the perfect film"}, "film's_change": {"furthest_move": "Zn by 2.56 Å", "move_over_0.5_Å": "3 Zn, 5 Ga and 10 O", "bonds_broken": "3 Ga–O and 7 Zn–O", "bonds_made": "5 Ga–O and 5 Zn–O"}, "trapped_electrons'_Kohn–Sham_level_eV": {"r²SCAN": -1.22, "HSE06": -1.86, "DD-PBE0": -3.05, "HISS": -2.51, "HSE06, relaxed": -1.84}, "formation_energy_eV": {"r²SCAN": 5.28, "HSE06": 5.53, "DD-PBE0": 6.24, "HISS": 6.47, "HSE06, relaxed": 5.55}, "of_which_the_images'_correction_in_r²SCAN_eV": 0.18}, {"charge": "0", "starting_structures": "28", "trapped_electrons": {"of_the_highest_filled_level": "Ga with 3 O has 21% (and gains 0.61 e), Ga with 3 O has 21% (and gains 0.63 e)", "closest_of_those_metals": "Ga–Ga at 2.37 Å, against 2.90 in the perfect film"}, "film's_change": {"furthest_move": "Zn by 2.57 Å", "move_over_0.5_Å": "4 Zn, 4 Ga and 8 O", "bonds_broken": "3 Ga–O and 7 Zn–O", "bonds_made": "5 Ga–O and 5 Zn–O"}, "atoms_within_3.5_Å_xyz": "Ga -1.04 0.24 1.16; Ga 1.19 -0.55 1.05; O -0.86 2.06 1.49; O -2.10 -0.79 -1.83; O 2.67 -1.16 0.13; O 0.75 -2.36 1.55; O -2.81 -0.19 0.88; O -1.02 -0.72 2.94; O 1.70 0.35 2.72; Zn -3.28 0.44 -0.87; Zn 0.55 3.27 0.88; O -0.78 1.90 -2.82", "trapped_electrons'_Kohn–Sham_level_eV": {"r²SCAN": -1.73, "HSE06": -2.52, "DD-PBE0": -3.73, "HISS": -3.23, "HSE06, relaxed": -2.52}, "formation_energy_eV": {"r²SCAN": 4.01, "HSE06": 3.94, "DD-PBE0": 4.1, "HISS": 4.45, "HSE06, relaxed": 3.94}}], "level_(+2/0)_from_the_conduction_edge_eV": {"r²SCAN": -0.63, "HSE06": -0.93, "DD-PBE0": -1.49, "HISS": -1.32, "HSE06, relaxed": -0.95}, "that_level_with_the_lower_forms_one_hop_away_eV": {"r²SCAN": -0.38, "HSE06": -0.6, "DD-PBE0": -1.15, "HISS": -0.98, "HSE06, relaxed": -0.61}, "stable_charge_at_the_conduction_edge,_before_any_hop": {"r²SCAN": "0", "HSE06": "0", "DD-PBE0": "0", "HISS": "0", "HSE06, relaxed": "0"}, "those_methods_agree_on_it": true, "levels_with_every_charge_at_the_chosen_site_eV": {"(+2/+1)": {"r²SCAN": 0.0, "HSE06": -0.27, "DD-PBE0": -0.83, "HISS": -0.63, "HSE06, relaxed": -0.29}, "(+1/0)": {"r²SCAN": -1.27, "HSE06": -1.59, "DD-PBE0": -2.14, "HISS": -2.02, "HSE06, relaxed": -1.61}}, "correlation_energy_U_there,_the_second_electron's_level_less_the_first's_eV": {"r²SCAN": -1.27, "HSE06": -1.32, "DD-PBE0": -1.31, "HISS": -1.39, "HSE06, relaxed": -1.32}, "notes": ["At charge +2, the film doesn't go back once the defect is undone, but in r²SCAN stays 0.98 eV over where it began.", "At charge 0, the film doesn't go back once the defect is undone, but in r²SCAN stays 0.98 eV over where it began."], "note_on_the_runs": "A run of rough relaxations has up to four, with the time of all and the steps of the longest.", "run_times": ["rough r²SCAN relaxations of a search, in our DFT code, 51 runs (167 to 168 atoms): 62 to 2,025 s each on 4 vCPUs (AMD EPYC, Intel Xeon).", "relaxations with a learned potential, and not DFT, 2 runs (167 atoms): 3 s each on one shared H100.", "r²SCAN relaxation and single point, in our DFT code, 6 runs (167 to 168 atoms): 178 to 522 s each on 8 vCPUs (AMD EPYC, Intel Xeon).", "single points in HSE06, DD-PBE0, HISS, with the search for lower states, in our DFT code, 4 runs (167 to 168 atoms): 37 to 101 s each on one H100.", "HSE06 relaxation and single point, in our DFT code, 4 runs (167 to 168 atoms): 20 to 41 s each on one H100.", "the molecule O₂ in each method, in our DFT code (2 atoms): 43 s on one H200.", "r²SCAN force constants by finite differences, in our DFT code (168 atoms): 178 s on 8 vCPUs (AMD EPYC).", "single points in r²SCAN, HSE06, DD-PBE0, HISS, with the search for lower states, in our DFT code (168 atoms): 124 s on one H100.", "single points in HSE06, with the search for lower states, in our DFT code (168 atoms): 37 s on one H100."]}